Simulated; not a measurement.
{"material": "amorphous Al₅₃Ti₄₇ oxide", "nominal_atomic_percent": {"Al": 19.38, "O": 63.44, "Ti": 17.18}, "how_its_cells_were_made": "The learned potential PET-MAD-S 1.6 cooled 6 melts of about 101 atoms (starting temperature 2900 to 3500 K) at 64 to 76 K/ps, with its pressure corrected to DFT's, to 45% of their starting temperature, and then to 300 K in a few ps. VASP, in r²SCAN+rVV10 without spin, then relaxed each glass's atoms and volume at 0 K. Springs kept the hot anions from pairing. So fast a quench leaves more disorder than a real glass has, and the composition may really crystallise or unmix.", "cell": "Number 6 of 6. One cell's values scatter about the glass's.", "atoms_in_the_cell": {"Al": 20, "O": 64, "Ti": 17}, "structure": {"method": "A learned potential's quench, last relaxed in r²SCAN+rVV10 by our DFT code.", "cubic_cell_side_angstrom": 10.378, "positions_angstrom": {"Al": [[10.18, 9.42, 1.88], [1.81, 7.15, 5.42], [1.73, 8.71, 7.57], [6.16, 0.36, 0.55], [6.87, 2.25, 3.51], [9.9, 9.35, 5.08], [3.63, 5.62, 7.13], [7.09, 8.54, 5.97], [4.49, 8.97, 4.26], [3.23, 6.54, 0.31], [0.41, 0.98, 7.36], [3.57, 9.62, 9.72], [1.42, 1.08, 0.89], [2.45, 8.62, 2.03], [8.45, 6.92, 0.75], [3.53, 6.05, 3.62], [6.26, 8.08, 9.11], [7.44, 8.91, 3.02], [2.06, 3.05, 6.65], [4.2, 1.03, 2.57]], "O": [[7.73, 2.59, 7.67], [9.83, 5.84, 1.02], [0.23, 2.76, 7.27], [3.37, 9.51, 7.96], [2.92, 6.78, 2.04], [5.17, 1.81, 3.84], [7.35, 10.17, 6.45], [8.08, 5.51, 7.2], [5.55, 1.21, 7.68], [6.44, 3.76, 9.43], [2.25, 4.61, 7.4], [1.6, 2.82, 0.12], [0.32, 6.23, 6.28], [6.21, 7.63, 7.26], [3.95, 2.76, 6.24], [4.96, 1.62, 1.05], [4.14, 4.66, 0.46], [1.43, 10.13, 2.11], [3.55, 4.17, 3.57], [1.44, 3.07, 5.0], [0.4, 7.75, 8.53], [3.34, 7.68, 4.52], [10.2, 0.31, 0.42], [7.78, 9.22, 8.93], [2.59, 7.09, 7.14], [3.91, 9.63, 2.71], [6.99, 4.87, 1.23], [7.22, 6.76, 9.87], [0.09, 2.36, 3.07], [1.85, 5.74, 9.83], [0.75, 7.94, 2.55], [6.68, 10.03, 2.0], [1.73, 5.88, 4.17], [2.7, 1.95, 2.29], [7.57, 2.24, 1.95], [9.44, 5.85, 3.72], [4.77, 6.96, 9.83], [9.27, 0.69, 8.27], [2.72, 8.38, 0.23], [1.08, 8.73, 5.8], [4.13, 10.21, 5.44], [9.19, 4.0, 5.57], [4.41, 5.51, 5.53], [9.39, 3.25, 0.13], [2.15, 1.32, 7.03], [1.27, 4.53, 1.97], [6.21, 3.85, 6.2], [8.78, 8.05, 5.64], [7.65, 7.29, 2.3], [9.15, 9.49, 3.4], [7.21, 1.31, 9.92], [2.88, 0.74, 10.31], [5.21, 6.3, 2.99], [4.01, 2.8, 8.86], [6.42, 3.96, 3.74], [7.09, 6.23, 4.96], [10.07, 4.87, 8.73], [5.09, 5.19, 8.03], [9.33, 8.45, 0.59], [5.35, 9.53, 9.85], [10.21, 0.62, 5.66], [0.92, 10.03, 8.41], [6.27, 8.73, 4.39], [8.13, 1.78, 4.55]], "Ti": [[0.44, 4.37, 0.18], [0.53, 6.14, 2.68], [9.07, 6.03, 5.5], [9.8, 2.29, 4.76], [6.36, 5.74, 6.58], [3.57, 2.73, 0.13], [7.65, 2.96, 0.4], [5.77, 5.34, 10.18], [0.95, 6.05, 8.19], [9.7, 9.51, 9.38], [7.47, 0.58, 8.02], [5.67, 3.08, 7.82], [1.76, 3.24, 3.23], [9.05, 3.77, 7.42], [3.89, 0.68, 6.92], [6.78, 5.68, 3.02], [4.8, 3.61, 4.79]]}}, "density": {"method": "The volume that VASP's r²SCAN+rVV10 gave after the learned potential's quench.", "known_error": "It was 4% from the measured density (root mean square) in 45 oxide glasses and dense films.", "g_per_cm3": 3.53}, "thermal_conductivity": {"method": "Calculated by the harmonic theory of Allen and Feldman, in r²SCAN+rVV10 without spin, by our plane-wave PAW DFT code. That relaxed the cell's atoms again at its volume, to 0.003 eV/Å, and found its force constants by perturbation theory, at 500 eV and Γ. They were interpolated to 4×4×4 wavevectors, with the long-ranged forces of the Born charges. A mode's diffusivity sums its couplings to the others by the heat flux, and we gave that sum's delta function a Gaussian's standard deviation of 1.4 meV, which is four spacings of the lower half of the modes. The modes have Bose–Einstein statistics, and the structure is frozen at every temperature. Anharmonicity, the long free paths of sound waves, any electrons' heat and a film's interfaces are left out.", "known_error": "It usually reads low, and it failed its check on films. For about 55 bulk oxide glasses at room temperature, it gave a median 0.8 of the measured value, and 0.65 to 1.1 for eight in ten. About a quarter of those were measured as diffusivities, which we multiplied by our own heat capacities. For 19 oxide and nitride films the median was 0.8 too, but that range was 0.5 to 1.6, and it predicted the changes between one laboratory's films no better than assuming none. In–Zn and In–Ga–Zn oxides read 0.45 to 0.75, and no oxide of Hf or Zr could be checked. Other temperatures are nearly unchecked, and the cold values can be much lower still, as Si₃N₄'s was at 100 K.", "at_300_k_w_per_m_k": 1.3, "along_x_y_and_z_at_300_k_w_per_m_k": [1.37, 1.36, 1.19], "by_temperature_w_per_m_k": {"100 K": 0.532, "150 K": 0.818, "200 K": 1.03, "250 K": 1.19, "300 K": 1.3, "400 K": 1.45, "500 K": 1.53, "600 K": 1.59}}, "dielectric_response": {"method": "Perturbation theory in r²SCAN+rVV10 by our DFT code, on a shifted 2×2×2 mesh, with the ions' part from the harmonic modes at Γ. One soft mode can dominate that part in a cell.", "known_error": "These weren't themselves checked against measurements. In 356 oxide cells both constants were a median 2% above those of a method in VASP, whose static constant erred by about 25% against measured oxides. That one was 1.6 to 1.8 times too high for five of nine films with much La or Zr, and only 0.4 to 0.6 of the four highest measured constants, those of Nb₂O₅, SrTa₂O₆, LaLuO₃ and a bismuth borate.", "electronic_dielectric_constant": 4.04, "static_dielectric_constant": 15.5, "mean_born_charges_e": {"Al": 3.08, "O": -2.2, "Ti": 4.65}}, "run_times": ["r²SCAN+rVV10 relaxation, perturbation theory with a field and Allen–Feldman sums in our DFT code (101 atoms): 521 s on 16 vCPUs (AMD EPYC)."]}